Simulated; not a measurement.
{"formula": "Fe2Rh3Al", "space_group": "Cmmm", "property": "electric field gradients and quadrupole couplings", "method": {"name": "r²SCAN", "program": "dft", "known_error": "In our tests on 74 crystals, none a known magnet or with a U, 83 quadrupole couplings lay typically 10% from the measured ones, but small ones can be far off, and in four salts with nearly degenerate d orbitals Fe's Mössbauer splittings were mostly 1.6 to 3 times too large."}, "notes": ["The gradients are for atoms at rest. Vzz is the tensor's principal value of largest size. A coupling is the size of eQVzz/h, for the isotope's tabulated quadrupole moment Q (Stone, IAEA, INDC(NDS)-0833, 2021). A site's number counts its element's sites in the structure's order.", "The gradients are those of the magnetic state, whose order, uneven filling of the orbitals or slight distortion can give a site a gradient or an asymmetry that the structure's symmetry forbids. Where it makes a site's atoms differ, the largest is given. An NQR line leaves out the hyperfine field of that order, which would split it.", "The remaining notes are on the crystal's structure and ground state.", "r²SCAN puts the magnetic metals Cr, Fe and Co too low in energy beside many of their compounds, so one that has been made can seem unstable, most of all where that element is among its competing phases.", "r²SCAN can give a metal moments that are too large, or that the real one lacks, and can choose the wrong order."], "caution": "Some of these results are doubtful; see the notes after them.", "structure": {"cell": {"a": 4.227, "b": 12.749, "c": 2.968}, "sites": [["Fe", "4i", 0, 0.3324, 0], ["Rh", "2c", 0.5, 0, 0.5], ["Rh", "4j", 0, 0.165, 0.5], ["Al", "2a", 0, 0, 0]], "relaxed_in": "r²SCAN", "starting_structure": "a calculated one from the Alexandria database"}, "values": {"sites": {"Fe": {"Vzz_1e21_V_per_m2": 1.35, "asymmetry": 0.88}, "Rh1": {"Vzz_1e21_V_per_m2": 1.68, "asymmetry": 0.51}, "Rh2": {"Vzz_1e21_V_per_m2": 1.56, "asymmetry": 0.87}, "Al": {"Vzz_1e21_V_per_m2": 0.36, "asymmetry": 0.8, "Vzz_axis": "along c", "isotope": "27Al", "quadrupole_coupling_size_MHz": 1.26, "highest_NQR_line_MHz": 0.345}}}, "ground_state": {"method": "r²SCAN", "program": "dft", "energy_above_hull_meV_per_atom": 19, "magnetic_order": "ferromagnetic"}, "notes_on_the_results": {"notes": ["By Löwdin's projections, Al's p orbital along the axis of Vzz holds 0.73 electrons, and the two across it 0.85 each on average. These counts move charge from anions to cations, so they compare only between sites with like neighbours, and to about 0.03 electron. In our tests an imbalance of under 0.2 electron followed the gradient poorly.", "At Fe, Rh1 and Rh2, a coarser mesh of k-points may change the gradient by up to a quarter, or by 0.04 × 10²¹ V/m² where it is small.", "Where the asymmetry is near 1, Vzz's sign and axis say little.", "The remaining notes are on the crystal's structure and ground state.", "The ground state leaves out spin–orbit coupling, which is strong on Rh, and can change or remove the moments, and with them the order and any gap."]}, "run_times": {"this_property": ["r²SCAN single point with electric field gradients, 2 runs (6 atoms, spin-polarised): 39 s (2,250 k-points) and 72 s (5,100 k-points) on 16 vCPUs (AMD EPYC).", "r²SCAN single point (6 atoms, 1,080 k-points, spin-polarised): 88 s on 4 vCPUs (AMD EPYC).", "Together these used 35 vCPU-minutes."]}}